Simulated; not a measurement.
{"formula": "Cs2TiF6", "space_group": "P-3m1", "property": "band gap", "method": {"name": "HSE06, without phonons or spin–orbit coupling, but for the values that name the coupling", "program": "dft", "known_error": "We have no test on such crystals, and in our tests on other compounds of early transition metals HSE06 was usually wider than the measured gap, mostly an edge of absorption, by 0.4 to 1.0 eV."}, "caution": "The crystal's structure or ground state is in some doubt; see the notes after the results.", "structure": {"cell": {"a": 6.206, "c": 4.979}, "sites": [["Cs", "2d", "1/3", "2/3", 0.3003], ["Ti", "1a", 0, 0, 0], ["F", "6i", 0.1447, 0.8553, 0.7885]], "relaxed_in": "r²SCAN", "starting_structure": "a measured one from the Crystallography Open Database"}, "values": {"band_gap_eV": 7.21, "gap_type": "direct", "valence_top_at": "Γ", "conduction_bottom_at": "Γ", "least_direct_gap_eV": 7.21, "band_gap_with_spin_orbit_eV": 7.18}, "ground_state": {"method": "r²SCAN", "program": "dft", "energy_above_hull_meV_per_atom": 0, "band_gap_eV": 5.56, "magnetic_order": "none"}, "notes_on_the_results": {"notes": ["The conduction bands are as low at L, to within 0.01 eV.", "The gap with spin–orbit coupling is HSE06's, less the 0.03 eV that the coupling takes from the gap in r²SCAN on this structure.", "The remaining notes are on the crystal's structure and ground state.", "Learned potentials relaxed some other structures of this formula and put them higher, and DFT didn't calculate them, so one may still be lower."]}, "run_times": {"this_property": ["HSE06 single point with band energies (9 atoms, 36 k-points, bands at 3 k-points): 10 s on 16 vCPUs (AMD EPYC).", "r²SCAN+SOC single point with band energies (9 atoms, 80 k-points, with a search for the band edges over many further k-points): 6 s on 16 vCPUs (AMD EPYC).", "Together these used 4.3 vCPU-minutes.", "Of these, the runs added for a study of the band edges with spin–orbit coupling (methods run: r²SCAN+SOC) used 96 vCPU-seconds.", "A calculation may also rest on runs that weren't added for it."]}}